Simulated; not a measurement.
{"formula": "Sr2MgNpO6", "space_group": "P2_1/c", "property": "electric field gradients and quadrupole couplings", "method": {"name": "r²SCAN+U (U = 1 eV on Np)", "program": "dft", "known_error": "In our tests on 74 crystals, none a known magnet or with a U, 83 quadrupole couplings lay typically 10% from the measured ones, but small ones can be far off, and in four salts with nearly degenerate d orbitals Fe's Mössbauer splittings were mostly 1.6 to 3 times too large."}, "notes": ["The gradients are for atoms at rest. Vzz is the tensor's principal value of largest size. A coupling is the size of eQVzz/h, for the isotope's tabulated quadrupole moment Q (Stone, IAEA, INDC(NDS)-0833, 2021). A site's number counts its element's sites in the structure's order.", "Spin–orbit coupling is left out, which can move the gradients at and beside Np. In our tests it moved some heavy elements' by next to nothing, and Bi's in Bi₂Se₃ by over half.", "The gradients are those of the magnetic state, whose order, uneven filling of the orbitals or slight distortion can give a site a gradient or an asymmetry that the structure's symmetry forbids. Where it makes a site's atoms differ, the largest is given. An NQR line leaves out the hyperfine field of that order, which would split it.", "The remaining notes are on the crystal's structure and ground state.", "The ground state's moments on neptunium are the spins alone, without the orbital moments that spin–orbit coupling brings. The real moments on neptunium, and their order, may be quite different, or they may vanish.", "With spin–orbit coupling a gap in r²SCAN+U is usually too narrow, so it needn't be nearer the real one than the gap without.", "r²SCAN+U can choose the wrong magnetic order, or give one to a crystal that really has none."], "caution": "Some of these results are doubtful; see the notes after them.", "values": {"sites": {"Sr": {"Vzz_1e21_V_per_m2": -4.28, "asymmetry": 0.55, "isotope": "87Sr", "quadrupole_coupling_size_MHz": 31.6, "highest_NQR_line_MHz": 5.13}, "Mg": {"Vzz_1e21_V_per_m2": 0.113, "asymmetry": 0.31, "Vzz_axis": "at 50° to its shortest bond (to O)", "isotope": "25Mg", "quadrupole_coupling_size_MHz": 0.545, "highest_NQR_line_MHz": 0.16}, "Np": {"Vzz_1e21_V_per_m2": null}, "O1": {"Vzz_1e21_V_per_m2": 1.99, "asymmetry": 0.57, "isotope": "17O", "quadrupole_coupling_size_MHz": 1.23, "highest_NQR_line_MHz": 0.349}, "O2": {"Vzz_1e21_V_per_m2": 2.0, "asymmetry": 0.54, "isotope": "17O", "quadrupole_coupling_size_MHz": 1.24, "highest_NQR_line_MHz": 0.354}, "O3": {"Vzz_1e21_V_per_m2": 2.06, "asymmetry": 0.36, "isotope": "17O", "quadrupole_coupling_size_MHz": 1.27, "highest_NQR_line_MHz": 0.373}}}, "structure": {"cell": {"a": 5.771, "b": 5.79, "c": 9.976, "beta": 125.24}, "sites": [["Sr", "4e", 0.2426, 0.0305, 0.7489], ["Mg", "2a", 0, 0, 0], ["Np", "2d", 0.5, 0, 0.5], ["O", "4e", 0.1823, 0.2133, 0.4639], ["O", "4e", 0.2488, 0.7184, 0.4618], ["O", "4e", 0.3234, 0.016, 0.2524]], "relaxed_in": "r²SCAN+U (U = 1 eV on Np)", "starting_structure": "a calculated one from the Alexandria database"}, "ground_state": {"method": "r²SCAN+U", "program": "dft", "energy_above_hull_meV_per_atom": 0, "magnetic_order": "antiferromagnetic", "kind_of_order_is_decided_in_this_method": false}, "notes_on_the_results": {"notes": ["In 10²¹ V/m², Vzz comes out as +5.4 (asymmetry 0.96) at Np. That isn't given as a value, since the f shell may be partly filled, and this calculation can't be relied on for which of its orbitals are filled.", "Where the asymmetry is near 1, Vzz's sign and axis say little.", "The remaining notes are on the crystal's structure and ground state.", "The magnetic order is undecided, since the lowest states are too close to rank with confidence.", "The gap depends on the order: in r²SCAN+U and on the same k-points, another state, with a net moment of 1.0 μB per formula unit, has a gap that is 0.05 eV narrower.", "The electrons with a U may settle in several states, and this is the lowest that a search found in this cell."]}, "run_times": {"this_property": ["r²SCAN+U single point with electric field gradients (20 atoms, 150 k-points, spin-polarised): 91 s on 16 vCPUs (Intel Xeon)."]}}